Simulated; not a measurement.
{"formula": "InSe", "space_group": "Fm-3m", "property": "surface energy and work function", "of": {"face": "(1 1 1)", "termination": "half a plane of In, with Se at 1.69 Å beneath it as cut"}, "method": {"name": "r²SCAN on a slab", "program": "dft", "known_error": "In our r²SCAN tests, work functions were 0.2 eV too low on average and up to 0.7 (37 faces of 16 crystals), and five elements' mean surface energies within 21% of measurement; compounds' are untested."}, "notes": ["The surface stress is rough: in our test on one face of a metal, it went from 0.8 to 1.9 N/m with the mesh and the thickness.", "The cut leaves half of one plane on each side, and a face that ends in a whole plane can have very different values.", "The cut breaks 20.2 In–Se (2.93 Å) bonds per nm², for the two new faces together.", "The slab is bare and stoichiometric. A learned potential (PET-OMat) chose its cut and starting positions, from which r²SCAN relaxed it, with its middle held. A reconstruction may have been missed, and no other thickness was tried."], "caution": "Some of these results are doubtful; see the notes after them.", "structure": {"cell": {"a": 5.862}, "sites": [["In", "4a", 0, 0, 0], ["Se", "4b", 0.5, 0.5, 0.5]], "relaxed_in": "r²SCAN", "starting_structure": "a calculated one from the Materials Cloud three-dimensional crystals database, as copied in the data set Massive Atomic Diversity", "slab": {"atoms": 20, "thickness_A": 16.9, "surface_cell": {"a": 4.14, "b": 7.18, "gamma": 90.0}}}, "values": {"surface_energy_J_per_m2": 0.11, "work_function_eV": 3.9, "tensile_surface_stress_averaged_over_directions_N_per_m": 1.2, "outer_atoms_move_out_from_slab_middle_A": {"In": -0.03}}, "measured": ["Measured on InSe (R3m): work function 4.5 eV ((001) face, XPS secondary-electron cutoff)."], "ground_state": {"method": "r²SCAN", "program": "dft", "energy_above_hull_meV_per_atom": 134, "magnetic_order": "none"}, "notes_on_the_results": {"notes": ["The surface energy is so low that long-range dispersion forces, which r²SCAN lacks, may add much to it.", "The atoms of so soft a crystal can stay where the learned potential left them, with forces under the limit, so the outer atoms' moves are unsure.", "The remaining notes are on the crystal's structure and ground state.", "The crystal lies 134 meV per atom above another structure of this formula, one from the Materials Project in space group P6_3/mmc."]}, "run_times": {"this_property": ["The learned potential PET-OMat, first guess at the structure, which DFT may not use (2 atoms): 8 s on 4 vCPUs (Intel Xeon).", "The learned potential PET-OMat, screening and relaxations of candidate slabs, 3 runs (at most 112 atoms): from 21 s (1 face) to 48 s (7 faces) on 16 vCPUs, summing to 95 s.", "r²SCAN relaxation in a fixed cell, 4 runs (cell with vacuum): from 10 s (10 atoms, 81 k-points, 5 steps) to 55 s (32 atoms, 35 k-points, 12 steps) on 16 vCPUs (AMD EPYC), summing to 2.2 min.", "r²SCAN single point, 3 runs (cell with vacuum): from 25 s (16 atoms, 140 k-points) to 42 s (20 atoms, 112 k-points) on 16 vCPUs (AMD EPYC), summing to 1.7 min.", "r²SCAN single point, 5 runs: from 24 s (10 atoms, 196 k-points, cell with vacuum) to 72 s (4 atoms, 2,240 k-points) on 4 vCPUs (AMD EPYC), summing to 3.6 min.", "Together these used 1.7 vCPU-hours.", "These runs were for 4 cuts of its faces together."]}}